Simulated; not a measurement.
{"formula": "CaBiFe2O6", "space_group": "I4mm", "property": "electric field gradients and quadrupole couplings", "method": {"name": "r²SCAN+U (U = 2.5 eV on Fe)", "program": "dft", "known_error": "In our tests on 74 crystals, none a known magnet or with a U, 83 quadrupole couplings lay typically 10% from the measured ones, but small ones can be far off, and in four salts with nearly degenerate d orbitals Fe's Mössbauer splittings were mostly 1.6 to 3 times too large."}, "notes": ["The gradients are for atoms at rest. Vzz is the tensor's principal value of largest size. A coupling is the size of eQVzz/h, for the isotope's tabulated quadrupole moment Q (Stone, IAEA, INDC(NDS)-0833, 2021, and for Bi arXiv:2503.19488). A site's number counts its element's sites in the structure's order. The gradients are calculated with harder PAW data than usual, which can change the gradients at elements other than Bi by about a tenth.", "Spin–orbit coupling is left out, which can move the gradients at and beside Bi. In our tests it moved some heavy elements' by next to nothing, and Bi's in Bi₂Se₃ by over half.", "The gradients are those of the magnetic state, whose order, uneven filling of the orbitals or slight distortion can give a site a gradient or an asymmetry that the structure's symmetry forbids. Where it makes a site's atoms differ, the largest is given. An NQR line leaves out the hyperfine field of that order, which would split it.", "The remaining notes are on the crystal's structure and ground state.", "r²SCAN+U can choose the wrong magnetic order, or give one to a crystal that really has none."], "caution": "Some of these results are doubtful; see the notes after them.", "structure": {"cell": {"a": 5.515, "c": 7.756}, "sites": [["Ca", "2a", 0, 0, 0], ["Bi", "2a", 0, 0, 0.4776], ["Fe", "4b", 0, 0.5, 0.2784], ["O", "4b", 0, 0.5, 0.0433], ["O", "8c", 0.2415, 0.2415, 0.3097]], "relaxed_in": "r²SCAN+U (U = 2.5 eV on Fe)", "starting_structure": "a calculated one from the Alexandria database"}, "values": {"sites": {"Ca": {"Vzz_1e21_V_per_m2": 1.43, "asymmetry": 0.0, "isotope": "43Ca", "quadrupole_coupling_size_MHz": 1.41, "highest_NQR_line_MHz": 0.303}, "Bi": {"Vzz_1e21_V_per_m2": -28.1, "asymmetry": 0.0, "Vzz_axis": "along c", "isotope": "209Bi", "quadrupole_coupling_size_MHz": 286, "highest_NQR_line_MHz": 47.7}, "Fe": {"Vzz_1e21_V_per_m2": 2.61, "asymmetry": 0.66}, "O1": {"Vzz_1e21_V_per_m2": 10.4, "asymmetry": 0.13, "isotope": "17O", "quadrupole_coupling_size_MHz": 6.47, "highest_NQR_line_MHz": 1.93}, "O2": {"Vzz_1e21_V_per_m2": -5.45, "asymmetry": 0.57, "isotope": "17O", "quadrupole_coupling_size_MHz": 3.38, "highest_NQR_line_MHz": 0.959}}}, "ground_state": {"method": "r²SCAN+U", "program": "dft", "energy_above_hull_meV_per_atom": 90, "magnetic_order": "antiferromagnetic"}, "notes_on_the_results": {"notes": ["By Löwdin's projections, Bi's p orbital along the axis of Vzz holds 0.63 electrons, and the two across it 0.52 each on average. These counts move charge from anions to cations, so they compare only between sites with like neighbours, and to about 0.03 electron. In our tests an imbalance of under 0.2 electron followed the gradient poorly.", "At Ca, Fe, O1 and O2, a coarser mesh of k-points may change the gradient by up to a quarter, or by 0.04 × 10²¹ V/m² where it is small.", "The remaining notes are on the crystal's structure and ground state.", "Against the structure on which the magnetic orders were first compared, the lowest one's relaxation strains the crystal by up to 1.8%.", "The electrons with a U may settle in several states, and this is the lowest that a search found in this cell.", "The crystal comes out as a metal with its U, which suits insulators: a U favours moments, and an order of charges or orbitals that would open a gap can be missed."]}, "run_times": {"this_property": ["r²SCAN+U single point with electric field gradients, 2 runs (20 atoms, spin-polarised, 800 eV cutoff): 88 s (392 k-points) and 93 s (768 k-points) on 16 vCPUs (Intel Xeon).", "r²SCAN+U single point (20 atoms, 392 k-points, spin-polarised): 81 s on 16 vCPUs (Intel Xeon).", "Together these used 70 vCPU-minutes."]}}